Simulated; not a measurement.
{"formula": "Ba6PdS5", "space_group": "C2/m", "property": "band gap", "method": {"name": "HSE06, without phonons or spin–orbit coupling, but for the values that name the coupling", "program": "dft", "known_error": "In our tests on nine compounds of Pd, Pt or Ir without moments, none an oxide, fluoride or chloride, HSE06 missed the measured gap by 0.3 eV on average, either way."}, "notes": ["HSE06's band edges were sought on its k-mesh, at points where the ground state's bands lie at or near their edges, and where its own levels pointed to a narrower gap. So a place that symmetry doesn't fix is usually taken from those bands, and is only rough.", "Coordinates of k are in the reciprocal axes of the conventional cell."], "values": {"band_gap_eV": 2.11, "gap_type": "indirect", "valence_top_at": "zone-boundary point k = (0, 0, 0.5)", "conduction_bottom_at": "zone-boundary point k = (0.5, 0.5, −0.5)", "least_direct_gap_eV": 2.22, "least_direct_gap_at": "near k = (0.11, 1, −0.11)", "band_gap_with_spin_orbit_eV": 2.11}, "structure": {"cell": {"a": 7.839, "b": 13.577, "c": 7.838, "beta": 109.48}, "sites": [["Ba", "4i", 0.2517, 0, 0.7485], ["Ba", "8j", 0.2488, 0.3323, 0.7495], ["Pd", "2a", 0, 0, 0], ["S", "2d", 0, 0.5, 0.5], ["S", "4g", 0, 0.3335, 0], ["S", "4h", 0, 0.167, 0.5]], "relaxed_in": "r²SCAN+rVV10", "starting_structure": "a calculated one from the Alexandria database"}, "ground_state": {"method": "r²SCAN+rVV10", "program": "dft", "energy_above_hull_meV_per_atom": 41, "band_gap_eV": 1.83, "magnetic_order": "none"}, "notes_on_the_results": {"notes": ["Spin–orbit coupling doesn't change the gap in r²SCAN on this structure, and so is taken not to change HSE06's."]}, "run_times": {"this_property": ["HSE06 single point with band energies (12 atoms, 3×3×3 k-mesh, bands at 8 k-points): 35 s on 16 vCPUs (AMD EPYC).", "r²SCAN single point (12 atoms, 3×3×3 k-mesh): 10 s on 4 vCPUs (AMD EPYC).", "r²SCAN single point (12 atoms, 5×5×5 k-mesh): 11 s on 16 vCPUs (AMD EPYC).", "r²SCAN single point with band energies, 2 runs (12 atoms, 3×3×3 k-mesh): 14 s (bands at 82 k-points) and 17 s (bands at 66 k-points) on 16 vCPUs (AMD EPYC).", "r²SCAN+SOC single point with band energies (12 atoms, 3×3×3 k-mesh, with a search for the band edges over many further k-points): 19 s on 16 vCPUs (AMD EPYC).", "Together these used 26 vCPU-minutes.", "Of these, the runs added for a study of the band edges with spin–orbit coupling (methods run: r²SCAN, r²SCAN+SOC) used 17 vCPU-minutes.", "A calculation may also rest on runs that weren't added for it."]}}